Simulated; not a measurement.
{"material": "amorphous SiO₂/largely crystalline HfO₂ with an oxide layer of 75% Nd and 25% Mo", "family": "dipole layers between amorphous silica and largely crystalline hafnia", "design": {"dopant": "Nd", "codopant": "Mo", "share": 25}, "added_cations_1e14_per_cm2": {"Mo": 1.81, "Nd": 5.44}, "method": "Learned potentials made this structure. NEP89 quenched the two films, and PET-MAD relaxed them, and then, with every mass set to 25 u, melted the middle of the stack at 5000 K, held it at 3200 K for 4.5 ps, cooled it to 1400 K in 9 ps and then to 100 K, and relaxed it. r²SCAN in our DFT code at 500 eV (PAW, Γ point, dipole correction) then relaxed it for up to 12 steps, towards 0.12 eV/Å. Atoms tagged 0 stayed where the potentials put them, and those tagged 2 moved as one body. The undoped stacks' and crystalline oxides' values were calculated beforehand in our DFT code, with the same PAW files. A threshold shift is the vacuum step of a blank, which is the same stack with a layer of HfO₂, less this stack's. The learned potential is poor for open 4f shells, so it melted La in place of Nd, and only the DFT relaxation tells the two apart. There Nd is trivalent, with its 4f electrons held in the core, so their levels are left out of the gap.", "check_against_measurements": "This method missed its check: for six elements, differences between mean shifts were 0.32 V off, where 0.25 was allowed and predicting no change gives 0.44. That supports a large change's direction, and not its size. The other quantities are unchecked. No measured shift was compared for Mo. No measured shift was compared for Nd.", "limits": "There is no silicon channel, gate metal or fixed charge, and the layer was put at the interface by hand. The potentials have no explicit long-range electrostatics. PET-MAD's energies favour large dipoles more than r²SCAN's do, so it probably exaggerates differences between layers. The slab's free faces can set its gap. The melt's height is fixed by an assumed volume for each oxide, which the added thickness mostly repeats.", "note": "This is one small glass. Its step scatters from glass to glass by 0.6 to 1.2 V, depending on the layer, so only the mean of many is a prediction. A state's shares are as our DFT code divides it among the atoms, and another division would give other shares.", "caution": "Some of these results are doubtful; see the notes after them.", "zero_of_the_shifts": "The blank only adds HfO₂ to HfO₂, which should shift nothing, yet its vacuum step lies 0.26 ± 0.05 V from that of the stack with no layer, for an unknown cause. So the zero of these shifts is unsure by about that much, and those from the blank were mostly more negative than the measured ones.", "threshold_shift_of_all_cells_V": {"mean": -0.444, "standard_error": 0.076, "cells": 126, "mean_from_the_stack_with_no_layer": -0.181}, "r2SCAN": {"vacuum_step_hafnia_less_silica_eV": -1.112, "slab_gap_eV": 2.839, "highest_filled_state_shares": {"Si": 0.0, "O": 0.94, "Hf": 0.06, "Nd": 0.0, "Mo": 0.0}, "lowest_empty_state_shares": {"Si": 0.0, "O": 0.41, "Hf": 0.02, "Nd": 0.04, "Mo": 0.53}, "threshold_shift_V": -0.821, "largest_force_left_eV_per_angstrom": 0.478, "dopants": {"Mo": {"effective_coordination_number": 3.93, "oxygen_bond_angstrom": 1.769, "share_of_its_oxygens_on_Si": 0.0, "share_of_its_oxygens_on_Hf": 0.12}, "Nd": {"effective_coordination_number": 5.46, "oxygen_bond_angstrom": 2.38, "share_of_its_oxygens_on_Si": 0.27, "share_of_its_oxygens_on_Hf": 0.42}}, "Si_O_Si_bridges": 45, "oxygens_on_one_Si": 6, "O_O_bonds": 0}, "structure_from_the_learned_potentials": {"cell_angstrom": [10.5, 10.5, 30.0], "elements": "Si O O O O Si Si O O O Si O Si O O Si Si O Si Si O O O O O O O Si O O Si O O O O O O O Si O Si Si O O Si O Si O O O O Si O O O O Si O O O Si O O Si O O Si O O Si Si Si O Hf Hf O O O O O O O O Hf O Hf O O O O O Hf O Hf O Hf O O O O O Hf Hf O O Hf Hf O O O O O Hf Hf O O O O Hf Hf O O O O Hf Hf O O O O Hf Hf O O Hf Hf O Hf Hf O O O Hf O O O O Nd O O O Nd Nd Nd O Nd O O Nd Mo O O O O O Mo O", "tags": "00000101101101110010101010110010110000110110010101101101111000011010010022122212111111222121212112212111221211122211112212211211122222211221221111111111111111111111111", "positions_angstrom": [[2.89, 8.423, 5.927], [7.888, 6.806, 6.275], [8.286, 2.009, 7.253], [9.665, 8.575, 5.779], [4.387, 8.602, 5.351], [2.271, 0.41, 13.539], [6.776, 9.222, 8.808], [4.179, 3.738, 9.801], [0.416, 5.331, 13.164], [8.072, 8.752, 7.944], [10.155, 1.607, 12.893], [10.346, 6.072, 10.73], [1.938, 3.24, 6.994], [7.202, 0.121, 9.573], [9.372, 3.034, 13.081], [9.398, 4.975, 9.942], [1.843, 8.073, 8.468], [3.144, 2.26, 6.514], [10.278, 9.681, 14.564], [1.388, 6.0, 6.469], [6.226, 10.036, 11.896], [4.971, 0.527, 5.762], [2.257, 9.889, 12.252], [1.742, 9.541, 5.57], [8.24, 4.562, 11.084], [8.966, 5.626, 8.463], [9.896, 9.483, 16.117], [7.965, 3.356, 12.224], [0.643, 9.047, 7.927], [0.4, 2.81, 6.69], [0.299, 2.058, 10.098], [2.182, 4.626, 6.231], [4.251, 8.285, 11.573], [3.553, 0.912, 18.906], [7.006, 9.18, 5.516], [5.868, 2.868, 6.206], [1.496, 6.551, 8.0], [10.315, 5.756, 6.171], [2.654, 8.48, 11.524], [6.333, 8.209, 9.98], [8.16, 8.385, 6.35], [6.711, 0.78, 10.974], [5.574, 1.894, 10.67], [10.125, 0.452, 6.299], [8.85, 5.644, 6.84], [1.866, 2.236, 10.588], [0.329, 9.528, 6.389], [2.136, 8.437, 9.987], [4.987, 1.571, 8.265], [10.159, 3.548, 9.865], [1.931, 7.18, 12.159], [9.874, 1.693, 7.271], [10.205, 1.2, 11.332], [7.734, 1.798, 11.727], [2.157, 7.042, 5.491], [9.541, 0.497, 13.892], [5.862, 8.451, 11.539], [2.155, 4.827, 11.011], [10.013, 8.438, 13.619], [5.635, 9.435, 7.681], [4.702, 1.822, 6.673], [6.578, 3.609, 8.567], [3.113, 8.473, 7.544], [1.127, 5.804, 11.823], [1.221, 1.75, 13.422], [1.97, 3.516, 8.579], [2.587, 3.61, 10.052], [10.328, 1.296, 8.756], [8.047, 4.34, 6.376], [5.365, 2.749, 9.32], [7.188, 3.207, 7.098], [5.518, 9.542, 6.068], [3.487, 2.074, 22.821], [10.487, 0.604, 24.214], [10.486, 7.748, 20.22], [6.983, 2.074, 22.825], [5.232, 4.561, 24.591], [5.238, 7.003, 24.642], [5.213, 0.603, 20.777], [5.239, 9.811, 24.587], [8.858, 8.623, 21.05], [7.011, 8.186, 19.086], [2.263, 4.901, 16.595], [3.503, 9.951, 20.477], [4.456, 8.374, 14.498], [10.404, 4.235, 20.463], [10.484, 4.602, 22.634], [10.481, 7.325, 22.828], [10.492, 9.853, 22.63], [8.608, 3.505, 21.083], [1.74, 9.808, 24.585], [5.097, 7.492, 18.892], [3.484, 4.603, 22.635], [3.773, 4.729, 20.533], [10.485, 2.077, 22.828], [7.27, 4.934, 20.564], [3.675, 1.004, 13.958], [3.485, 7.323, 22.831], [8.733, 4.562, 24.589], [0.387, 7.459, 18.129], [6.989, 7.321, 22.822], [1.915, 2.191, 19.255], [1.511, 5.846, 18.251], [1.656, 8.548, 21.022], [1.739, 1.75, 24.637], [3.488, 0.604, 24.212], [4.251, 4.512, 17.126], [8.731, 7.006, 24.649], [4.386, 4.403, 15.106], [1.413, 10.063, 14.703], [7.229, 3.929, 18.722], [3.491, 9.848, 22.63], [6.985, 5.855, 24.218], [8.733, 3.192, 23.116], [5.307, 3.413, 20.848], [5.127, 8.566, 20.88], [9.064, 5.596, 17.119], [10.463, 2.19, 19.884], [6.984, 0.606, 24.216], [8.735, 8.441, 23.113], [1.834, 0.694, 20.648], [1.733, 4.558, 24.59], [8.739, 9.814, 24.582], [8.312, 0.741, 20.792], [5.317, 1.862, 19.108], [1.734, 8.439, 23.113], [10.398, 9.652, 19.195], [1.119, 5.965, 20.264], [6.262, 0.188, 15.115], [5.233, 1.755, 24.644], [5.234, 3.194, 23.116], [5.238, 8.44, 23.115], [1.729, 7.0, 24.643], [6.986, 9.851, 22.633], [10.48, 5.854, 24.219], [6.921, 9.895, 20.39], [1.916, 3.551, 20.957], [1.736, 3.192, 23.114], [3.482, 5.853, 24.221], [3.425, 5.987, 18.855], [8.733, 1.754, 24.643], [6.986, 4.599, 22.634], [10.191, 0.373, 20.748], [6.607, 0.481, 18.663], [8.995, 5.892, 20.178], [5.758, 8.572, 16.938], [7.738, 7.045, 15.126], [5.682, 6.286, 14.567], [1.417, 1.633, 17.321], [0.606, 4.103, 18.483], [9.195, 2.838, 16.644], [0.902, 3.176, 15.86], [5.472, 2.426, 14.672], [8.875, 6.638, 13.177], [3.65, 10.374, 16.417], [1.528, 9.737, 17.416], [3.549, 3.499, 18.92], [6.806, 3.917, 13.158], [8.285, 8.051, 17.124], [8.108, 4.14, 17.114], [5.463, 6.072, 17.266], [3.482, 8.729, 18.795], [5.484, 5.938, 20.296], [5.21, 2.717, 17.107], [6.595, 7.397, 12.492], [5.003, 9.583, 15.683], [7.054, 4.283, 15.747]]}, "structure_after_r2SCAN": {"cell_angstrom": [10.5, 10.5, 30.0], "elements": "Si O O O O Si Si O O O Si O Si O O Si Si O Si Si O O O O O O O Si O O Si O O O O O O O Si O Si Si O O Si O Si O O O O Si O O O O Si O O O Si O O Si O O Si O O Si Si Si O Hf Hf O O O O O O O O Hf O Hf O O O O O Hf O Hf O Hf O O O O O Hf Hf O O Hf Hf O O O O O Hf Hf O O O O Hf Hf O O O O Hf Hf O O O O Hf Hf O O Hf Hf O Hf Hf O O O Hf O O O O Nd O O O Nd Nd Nd O Nd O O Nd Mo O O O O O Mo O", "tags": "00000101101101110010101010110010110000110110010101101101111000011010010022122212111111222121212112212111221211122211112212211211122222211221221111111111111111111111111", "positions_angstrom": [[2.89, 8.423, 5.927], [7.888, 6.806, 6.275], [8.286, 2.009, 7.253], [9.665, 8.575, 5.779], [4.387, 8.602, 5.351], [2.19, 0.339, 13.524], [6.776, 9.222, 8.808], [4.181, 3.74, 9.802], [0.319, 5.387, 13.084], [8.072, 8.752, 7.944], [10.136, 1.571, 12.859], [10.416, 6.108, 10.638], [1.938, 3.24, 6.994], [7.183, 0.142, 9.506], [9.377, 3.006, 13.032], [9.451, 4.99, 9.924], [1.843, 8.073, 8.468], [3.144, 2.26, 6.514], [10.161, 9.58, 14.382], [1.388, 6.0, 6.469], [6.278, 10.065, 11.866], [4.971, 0.527, 5.762], [2.21, 9.9, 12.189], [1.742, 9.541, 5.57], [8.299, 4.626, 11.084], [8.966, 5.626, 8.463], [9.764, 9.239, 15.9], [7.996, 3.333, 12.135], [0.643, 9.047, 7.927], [0.4, 2.81, 6.69], [0.317, 2.044, 10.095], [2.182, 4.626, 6.231], [4.245, 8.395, 11.373], [3.2, 0.758, 18.667], [7.006, 9.18, 5.516], [5.868, 2.868, 6.206], [1.496, 6.551, 8.0], [10.315, 5.756, 6.171], [2.65, 8.493, 11.492], [6.4, 8.207, 9.99], [8.16, 8.385, 6.35], [6.744, 0.792, 10.917], [5.563, 1.882, 10.673], [10.125, 0.452, 6.299], [8.85, 5.644, 6.84], [1.883, 2.235, 10.582], [0.329, 9.528, 6.389], [2.064, 8.428, 9.986], [4.987, 1.571, 8.265], [10.171, 3.538, 9.877], [2.012, 7.163, 12.155], [9.874, 1.693, 7.271], [10.259, 1.147, 11.316], [7.848, 1.832, 11.484], [2.157, 7.042, 5.491], [9.488, 0.5, 13.87], [5.847, 8.491, 11.517], [2.162, 4.813, 11.036], [9.924, 8.5, 13.258], [5.635, 9.435, 7.681], [4.702, 1.822, 6.673], [6.578, 3.609, 8.567], [3.113, 8.473, 7.544], [1.132, 5.835, 11.803], [1.183, 1.712, 13.449], [1.97, 3.516, 8.579], [2.588, 3.616, 10.054], [10.328, 1.296, 8.756], [8.047, 4.34, 6.376], [5.363, 2.749, 9.322], [7.188, 3.207, 7.098], [5.518, 9.542, 6.068], [3.149, 1.878, 22.579], [10.148, 0.408, 23.972], [10.195, 7.604, 19.964], [6.644, 1.878, 22.584], [4.894, 4.365, 24.349], [4.9, 6.806, 24.4], [4.892, 0.481, 20.489], [4.9, 9.615, 24.345], [8.538, 8.418, 20.77], [6.566, 8.173, 18.696], [1.93, 4.702, 16.356], [3.178, 9.837, 20.254], [4.385, 8.62, 14.016], [10.039, 4.039, 20.217], [10.146, 4.406, 22.392], [10.143, 7.129, 22.587], [10.154, 9.657, 22.388], [8.255, 3.279, 20.834], [1.401, 9.612, 24.343], [4.754, 7.333, 18.84], [3.146, 4.406, 22.393], [3.408, 4.536, 20.297], [10.147, 1.88, 22.586], [6.899, 4.69, 20.352], [3.598, 0.891, 13.984], [3.147, 7.127, 22.589], [8.395, 4.365, 24.347], [0.076, 7.285, 17.839], [6.651, 7.125, 22.58], [1.599, 2.028, 19.022], [1.172, 5.663, 18.004], [1.342, 8.363, 20.788], [1.401, 1.554, 24.395], [3.15, 0.408, 23.97], [3.934, 4.542, 16.848], [8.393, 6.81, 24.407], [4.19, 4.72, 14.868], [1.305, 9.938, 14.615], [6.657, 3.672, 18.529], [3.153, 9.652, 22.388], [6.647, 5.659, 23.976], [8.395, 2.995, 22.874], [4.939, 3.234, 20.628], [4.816, 8.429, 20.684], [8.586, 5.402, 17.189], [10.136, 2.012, 19.644], [6.646, 0.41, 23.974], [8.396, 8.245, 22.872], [1.53, 0.57, 20.479], [1.394, 4.362, 24.348], [8.401, 9.618, 24.34], [8.025, 0.544, 20.581], [4.965, 1.786, 18.808], [1.396, 8.243, 22.871], [10.182, 9.488, 18.938], [0.735, 5.776, 19.987], [6.084, 0.637, 14.869], [4.895, 1.558, 24.402], [4.896, 2.997, 22.874], [4.9, 8.243, 22.873], [1.391, 6.804, 24.401], [6.647, 9.655, 22.391], [10.142, 5.658, 23.977], [6.585, 9.818, 20.098], [1.571, 3.395, 20.714], [1.398, 2.996, 22.872], [3.144, 5.657, 23.979], [3.08, 5.832, 18.616], [8.395, 1.558, 24.401], [6.648, 4.403, 22.392], [9.905, 0.192, 20.503], [6.318, 0.49, 18.404], [8.596, 5.655, 19.948], [6.082, 8.611, 15.974], [7.889, 6.749, 14.97], [5.614, 6.608, 14.679], [1.09, 1.386, 17.123], [0.275, 3.898, 18.204], [8.765, 2.666, 16.482], [0.455, 3.005, 15.822], [5.183, 2.68, 14.377], [8.796, 6.644, 12.973], [3.63, 10.087, 16.336], [1.399, 9.586, 17.162], [3.211, 3.36, 18.67], [6.77, 3.789, 13.002], [8.192, 7.875, 16.934], [7.672, 3.946, 16.986], [5.11, 6.195, 17.054], [3.167, 8.578, 18.61], [5.125, 5.763, 20.143], [4.776, 2.728, 16.763], [6.519, 7.431, 12.511], [4.951, 9.801, 15.219], [6.685, 4.264, 15.611]]}, "notes_on_the_results": {"known_limit": "Where our DFT code holds a lanthanide's 4f shell in the core, it uses pslibrary's PAW files with an added f projector. That projector was set by agreement with VASP, so a repeat in VASP isn't wholly independent. "}, "run_times": ["melt and quench of 2 cells with the learned potential PET-MAD, 64 runs (167 atoms): 3,159 to 6,174 s each on 4 vCPUs (AMD EPYC).", "r²SCAN relaxation in our DFT code, 128 runs (167 atoms): 173 to 892 s each on 16 vCPUs (AMD EPYC, Intel Xeon).", "HSE06 single point in our DFT code, 4 runs (167 atoms): 528 to 905 s each on 16 vCPUs (AMD EPYC)."]}